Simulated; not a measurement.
{"formula": "Ag2MgGeSe4", "space_group": "I-4", "property": "Pockels effect", "method": {"name": "r²SCAN perturbation theory for χ⁽²⁾, the Raman tensors and the Born charges, and r²SCAN+rVV10 finite displacements for the vibrations at Γ, in a clamped cell at 0 K and at low optical frequency", "program": "The DFT code, with our own scripts for combining those by Veithen, Gonze and Ghosez's formula", "known_error": "The error of these figures isn't known, since our tests against measurement counted no such run."}, "notes": ["The remaining notes are on the crystal's structure and ground state.", "r²SCAN+rVV10 puts Cu's and Ag's filled d levels too high, so such a compound's gap is typically 0.6 to 1.1 eV too narrow, and can close."], "caution": "Some of these results are doubtful; see the notes after them.", "values": {"largest_r_pm_per_V": null, "largest_n3r_pm_per_V": null, "largest_n3r_over_the_permittivity_along_the_field_pm_per_V": null}, "structure": {"cell": {"a": 6.003, "c": 11.291}, "sites": [["Ag", "2a", 0, 0, 0], ["Ag", "2c", 0, 0.5, 0.25], ["Mg", "2b", 0, 0, 0.5], ["Ge", "2d", 0, 0.5, 0.75], ["Se", "8g", 0.2251, 0.2666, 0.63]], "relaxed_in": "r²SCAN+rVV10", "starting_structure": "a calculated one from the Alexandria database"}, "ground_state": {"method": "r²SCAN+rVV10", "program": "dft", "energy_above_hull_meV_per_atom": 29, "magnetic_order": "none"}, "notes_on_the_results": {"notes": ["This run failed a check, so its figures are only in these notes, as calculated, and aren't given as values. The program's own bound on the numerical error of its third-order response, in r²SCAN, stayed over a quarter of the largest entry on the meshes that were tried.", "The electrons' response keeps r²SCAN's own gap, which is about 1.0 eV on its k-mesh, though a mesh can miss the band edges. The cell is clamped, as above its acoustic resonances, so the part that a piezoelectric strain adds is left out.", "r in pm/V, with its electrons' and its ions' parts in brackets, and x, y and z along a, b and c: r₄₁ = −4.10 (−3.33, −0.77), r₆₃ = −3.97 (−3.21, −0.76), r₅₁ = +1.68 (+0.73, +0.95), r₁₃ = +0.79 (+0.70, +0.09), and symmetry gives the rest.", "The largest coefficient for any polarisation of the light and direction of the field is 4.98 pm/V, for light polarised at θ = 53° from z and φ = −39° from x, and a field at θ = 59° from z and φ = −28° from x. The clamped permittivity along that field is 9.77.", "Of that coefficient, taken as positive, the electrons give +3.85 pm/V and the ions +1.13. The ions' largest parts come from the vibrations at 160 cm⁻¹ (+0.47 pm/V, with its kinetic energy 68% on Se and 28% on Ag), 82 cm⁻¹ (+0.36 pm/V, with 39% on Se, 37% on Ag and 16% on Ge) and 149 cm⁻¹ (+0.34 pm/V, with 76% on Se and 15% on Ag).", "The electrons' refractive index n at low frequency is 2.683 for light polarised across c and 2.633 along it. A field E changes the refractive index n by −n³rE/2.", "The product n³r reaches 94.3 pm/V, for about the same light and field as r.", "The ratio of n³r to the clamped permittivity along the field reaches 9.71 pm/V, for about the same light and field as r.", "The k-points, the basis and the real-space grids leave an error of up to about 78% of the largest entry of χ⁽²⁾ or of the Raman tensors. That is the program's own bound, whose part from the k-points was 2 to 25 times the true error in our tests."]}, "run_times": {"this_property": ["r²SCAN DFPT Raman tensors and χ⁽²⁾ with their ground state, 2 runs (8 atoms, 6×6×6 k-mesh for the field's response in a reduced basis): 7.7 min (5×5×5 k-mesh) and 9.6 min (4×4×4 k-mesh) on 16 vCPUs (AMD EPYC).", "r²SCAN+rVV10 finite-difference Γ-point phonons with their ground state, 2 runs (8 atoms): 3.2 min (5×5×5 k-mesh) and 8.2 min (432 k-points) on 16 vCPUs.", "r²SCAN DFPT permittivity and Born charges with their ground state (8 atoms, 5×5×5 k-mesh, 8×8×8 k-mesh for the field's response in a reduced basis): 3.8 min on 16 vCPUs (AMD EPYC).", "Together these used 8.7 vCPU-hours."]}}